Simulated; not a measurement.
{"title": "The residual resistivity of amorphous Ru36Ta24N40", "composition, at.%": {"Ru": 35.7, "Ta": 24.3, "N": 40.0}, "series": ["The residual resistivity of amorphous Ru–Ta–N with Ru:Ta about 3:2", "The residual resistivity of amorphous Ru–Ta–N with about 40 at.% N"], "method": "The Kubo–Greenwood formula, summed by our own script on the levels and velocities of plane-wave PAW DFT in VASP 6.6.1, in r²SCAN, PBEsol and LDA, all on structures that PBEsol relaxed at 520 eV on 2×2×2 k-points. Each method has one self-consistent run on each cell, on 8 other inequivalent k-points, at 400 eV, with a Gaussian smearing of 0.1 eV and the PBE PAW datasets N, Ru and Ta. The runs have no spin, and no moments were tried. A periodic cell conducts perfectly by itself, so each one's conductivity, as a mean over directions, was summed with an added scattering rate η of 0.1 to 0.5 eV (a Lorentzian's half width), and fitted to 1/(ρ + aη) + cη. The result is the cells' mean ρ, and the extrapolation is our own. The atoms are at rest, so it leaves out phonons, as well as grain boundaries, surfaces, spin–orbit coupling and localisation beyond the cell.", "structures found by": "Three glasses of 140 atoms in a cube were quenched on the learned potential PET-MAD-XS, which has no spin, with every mass set to 40 u. Each random packing was held at 4200 K for 4 ps, cooled to 1260 K at a fixed volume, in 20 ps, and then further at zero pressure. The learned potential PET-MAD relaxed its atoms, and PBEsol then relaxed those and its volume. That is a far faster quench than any real one, and a deposited film may be less dense, differently ordered, partly crystalline or of several phases.", "our tests": "We haven't tested the size of the glass's cell, or the speed of its quench.", "lab check": "This method missed its lab check on glasses. r²SCAN (or PBEsol, for one with moments) was off by a factor of 1.5 on average, where our limit for passing is 1.35, against the measured resistivities of 14 amorphous alloys of transition metals with Si, Al or N. It was too low for 12 of them, and sevenfold too low for the richest in Si. It also put two of Ti with Si in the wrong order, among three pairs that differ only in composition. All were of two elements, only one had N, and none had Cu, Ru, Rh, Ir, B, C, O or two transition metals.", "doubts": ["Some of these results are doubtful; see the notes after them."], "results": {"r²SCAN": {"the residual resistivity, in µΩ·cm": 302, "the same from each cell alone, µΩ·cm": [298, 296, 311], "the same from η of 0.2 to 0.6 eV, µΩ·cm": 294, "states at the Fermi level, per eV and atom": 0.45}, "PBEsol": {"the residual resistivity, in µΩ·cm": 275, "the same from each cell alone, µΩ·cm": [273, 270, 282], "the same from η of 0.2 to 0.6 eV, µΩ·cm": 268, "states at the Fermi level, per eV and atom": 0.49}, "LDA": {"the residual resistivity, in µΩ·cm": 272, "the same from each cell alone, µΩ·cm": [270, 268, 279], "the same from η of 0.2 to 0.6 eV, µΩ·cm": 265, "states at the Fermi level, per eV and atom": 0.49}}, "the methods' range, as % of their mean": 11, "each element's rough share of the states at the Fermi level within the atoms' spheres, in r²SCAN, %": {"Ru": 75, "Ta": 18, "N": 8}, "the relaxed cells, in PBEsol": {"density, g/cm³": 11.4, "shortest and typical distance from an atom of the first element to the nearest of the second, Å": {"Ta–Ta": [2.88, 3.09], "Ta–Ru": [2.39, 2.68], "Ta–N": [1.92, 2.01], "Ru–Ru": [2.33, 2.55], "Ru–N": [1.86, 2.02], "N–N": [2.47, 2.67]}}, "the first cell": {"vectors, Å": [[12.041, 0.0, 0.0], [0.0, 12.041, 0.0], [0.0, 0.0, 12.041]], "atoms, Å": [["N", 8.64, 1.33, 1.76], ["N", 7.07, 7.37, 1.03], ["N", 0.49, 3.95, 4.54], ["N", 8.69, 6.46, 2.96], ["N", 5.09, 5.53, 11.46], ["N", 5.55, 0.6, 1.76], ["N", 5.82, 7.66, 5.39], ["N", 5.49, 4.17, 6.62], ["N", 5.76, 1.63, 7.64], ["N", 0.76, 9.84, 9.44], ["N", 5.18, 10.33, 3.19], ["N", 1.31, 8.99, 6.81], ["N", 11.52, 7.31, 4.08], ["N", 8.05, 5.69, 10.81], ["N", 2.98, 8.64, 4.85], ["N", 2.63, 11.23, 0.5], ["N", 1.54, 4.99, 1.27], ["N", 11.81, 1.59, 9.2], ["N", 2.63, 1.78, 8.86], ["N", 3.93, 10.74, 6.6], ["N", 10.27, 9.68, 5.76], ["N", 6.11, 0.54, 10.55], ["N", 1.69, 7.07, 9.7], ["N", 0.37, 0.37, 3.58], ["N", 8.8, 0.97, 7.63], ["N", 10.11, 2.83, 3.77], ["N", 7.72, 2.6, 5.67], ["N", 7.88, 11.07, 5.84], ["N", 3.58, 9.9, 9.27], ["N", 7.29, 8.28, 10.5], ["N", 7.98, 10.01, 0.75], ["N", 5.03, 3.42, 9.55], ["N", 9.77, 7.95, 0.88], ["N", 6.98, 10.54, 9.3], ["N", 7.24, 2.74, 11.51], ["N", 0.26, 7.96, 1.66], ["N", 4.4, 7.41, 9.8], ["N", 1.42, 11.63, 7.28], ["N", 8.23, 3.45, 8.95], ["N", 10.67, 0.23, 5.51], ["N", 5.86, 0.83, 4.81], ["N", 9.17, 7.46, 8.84], ["N", 2.2, 4.34, 10.51], ["N", 4.17, 1.93, 11.86], ["N", 6.42, 3.28, 3.01], ["N", 9.21, 10.21, 3.27], ["N", 11.3, 10.94, 1.93], ["N", 10.21, 10.97, 8.82], ["N", 0.32, 6.46, 6.66], ["N", 2.83, 11.16, 3.72], ["N", 6.7, 6.06, 8.27], ["N", 11.49, 6.36, 11.42], ["N", 10.32, 9.15, 10.75], ["N", 10.67, 2.68, 6.55], ["N", 8.44, 5.35, 6.41], ["N", 0.59, 9.74, 4.21], ["Ru", 4.85, 2.47, 1.69], ["Ru", 5.66, 4.76, 1.09], ["Ru", 10.24, 11.36, 10.89], ["Ru", 2.93, 6.44, 1.89], ["Ru", 11.2, 4.89, 10.03], ["Ru", 6.16, 8.87, 3.78], ["Ru", 0.75, 1.87, 2.32], ["Ru", 10.68, 4.74, 0.48], ["Ru", 7.07, 5.23, 3.34], ["Ru", 4.08, 7.36, 11.78], ["Ru", 9.58, 4.62, 2.95], ["Ru", 5.75, 11.96, 8.67], ["Ru", 8.86, 3.86, 10.95], ["Ru", 4.55, 4.72, 3.42], ["Ru", 11.57, 5.54, 5.04], ["Ru", 4.25, 7.04, 7.92], ["Ru", 2.68, 3.62, 2.07], ["Ru", 11.85, 0.4, 0.55], ["Ru", 1.43, 3.89, 6.33], ["Ru", 5.48, 9.12, 9.43], ["Ru", 11.0, 6.91, 8.18], ["Ru", 8.9, 6.61, 4.91], ["Ru", 0.18, 4.29, 2.5], ["Ru", 8.84, 1.38, 11.75], ["Ru", 11.22, 4.4, 7.49], ["Ru", 3.25, 2.93, 4.66], ["Ru", 8.2, 5.7, 0.81], ["Ru", 11.0, 2.28, 10.92], ["Ru", 7.53, 11.3, 11.23], ["Ru", 1.88, 8.57, 0.67], ["Ru", 2.11, 0.89, 4.38], ["Ru", 4.29, 0.86, 6.22], ["Ru", 6.47, 10.86, 1.79], ["Ru", 1.27, 5.76, 8.22], ["Ru", 3.73, 5.08, 6.14], ["Ru", 1.11, 10.62, 11.23], ["Ru", 2.49, 1.22, 0.66], ["Ru", 2.15, 7.2, 6.08], ["Ru", 0.09, 8.21, 10.34], ["Ru", 1.45, 1.1, 10.48], ["Ru", 2.09, 5.18, 4.13], ["Ru", 10.39, 2.38, 1.75], ["Ru", 1.02, 3.45, 11.98], ["Ru", 8.24, 9.35, 4.85], ["Ru", 9.29, 8.33, 6.98], ["Ru", 5.45, 6.96, 2.08], ["Ru", 7.11, 10.06, 7.36], ["Ru", 1.88, 1.54, 6.81], ["Ru", 3.61, 9.91, 11.24], ["Ru", 4.08, 9.06, 1.86], ["Ta", 1.09, 3.25, 9.02], ["Ta", 11.58, 1.9, 4.83], ["Ta", 1.44, 6.09, 11.42], ["Ta", 10.79, 6.83, 2.26], ["Ta", 4.58, 0.19, 3.48], ["Ta", 1.4, 7.97, 3.39], ["Ta", 11.7, 8.32, 5.8], ["Ta", 11.23, 9.42, 0.53], ["Ta", 8.73, 5.45, 8.41], ["Ta", 7.68, 3.11, 1.39], ["Ta", 9.93, 2.4, 8.47], ["Ta", 8.35, 8.5, 2.26], ["Ta", 10.98, 10.87, 4.1], ["Ta", 4.82, 0.02, 12.0], ["Ta", 6.65, 2.31, 9.6], ["Ta", 5.84, 2.99, 4.91], ["Ta", 9.29, 3.73, 5.48], ["Ta", 9.63, 7.08, 10.97], ["Ta", 6.24, 8.97, 0.1], ["Ta", 4.12, 2.96, 7.72], ["Ta", 1.41, 11.04, 2.23], ["Ta", 7.21, 0.86, 6.41], ["Ta", 6.47, 5.91, 6.29], ["Ta", 0.09, 11.64, 8.78], ["Ta", 6.32, 6.57, 10.1], ["Ta", 9.64, 11.31, 6.9], ["Ta", 3.23, 11.82, 8.46], ["Ta", 3.99, 3.8, 11.17], ["Ta", 2.26, 10.52, 5.63], ["Ta", 5.05, 9.04, 6.64], ["Ta", 9.24, 11.43, 1.54], ["Ta", 8.78, 9.49, 9.4], ["Ta", 4.17, 7.13, 4.36], ["Ta", 2.18, 8.59, 8.57]]}, "notes_on_the_results": {"doubts": ["Above about 300 µΩ·cm, localisation and the functionals' too small gaps matter, so the true value may be far higher.", "Its elements have begun to part, on the scale of the whole cell, so the value may depend on the cell's size."]}, "run_times": ["melting and quenching, on the learned potential PET-MAD-XS, 3 runs (140 atoms): 1,852 to 1,876 s each on 4 vCPUs (AMD EPYC).", "relaxations with the learned potential PET-MAD, and not DFT, 3 runs (140 atoms): 50 to 67 s each on 4 vCPUs (AMD EPYC).", "PBEsol relaxation, in VASP, 9 runs (140 atoms): 324 to 3,836 s each on 32 vCPUs (AMD EPYC, Intel Xeon).", "r²SCAN single point with optical matrix elements, in VASP, 3 runs (140 atoms): 879 to 1,157 s each on 32 vCPUs (AMD EPYC, Intel Xeon).", "PBEsol single point with optical matrix elements, in VASP, 3 runs (140 atoms): 725 to 1,101 s each on 32 vCPUs (AMD EPYC).", "LDA single point with optical matrix elements, in VASP, 3 runs (140 atoms): 539 to 1,028 s each on 32 vCPUs (AMD EPYC)."]}